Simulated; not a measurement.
{"formula": "HfZrCTe", "space_group": "P-3m1", "property": "optical response and colour of a metal", "method": {"name": "r²SCAN", "program": "dft", "known_error": "In our tests on 21 metals, its reflectance near 633 nm missed the measured one by 4 percentage points in the median, but by 19 to 28 in copper, TiN and AuAl₂, and in an earlier test by 38 in VN."}, "notes": ["The spectrum is that of independent particles, without local fields or spin–orbit coupling. The free electrons' damping isn't calculated, but taken as 0.1 eV. The transitions between bands are smeared by 0.1 eV, and their lifetimes, which would smooth peaks and dips, are left out.", "A reflectance is a flat surface's at normal incidence, and the colour is that of its mirror reflection in daylight. They and ε are means over polarisations. The film is free-standing and has that mean ε, and the sunlight is AM1.5G. The sphere is far smaller than the wavelength, and a value for a range is a mean over photon energy.", "The lowest plasmon is taken as the first energy at which ε₁ rises through zero with an ε₂ under 2, or under 5 if that zero is sharp. The strongest peak of energy loss can lie far higher. Over 8 eV ε₁ often grazes zero, so the plasmon can be many eV wide, and another zero could have counted. Its energy hasn't been tested against measurement."], "structure": {"cell": {"a": 3.54, "c": 13.191}, "sites": [["Hf", "2d", "1/3", "2/3", 0.0869], ["Zr", "2d", "1/3", "2/3", 0.4109], ["C", "1a", 0, 0, 0], ["C", "1b", 0, 0, 0.5], ["Te", "2d", "1/3", "2/3", 0.7532]], "relaxed_in": "r²SCAN", "starting_structure": "a calculated one from the Open Quantum Materials Database"}, "values": {"unscreened_plasma_energy_of_free_electrons_eV": 3.36, "least_unscreened_plasma_energy_over_polarisations_eV": 2.94, "polarisation_of_plasmon_and_onset": "across c", "lowest_plasmon_eV": 19.03, "interband_onset_eV": null, "reflectance_percent": {"450 nm": 35, "550 nm": 42, "633 nm": 50, "650 nm": 51}, "permittivity_at_633_nm": {"ε1": -0.03, "ε2": 14}, "interband_ε2": {"0.5 eV": 42, "0.75 eV": 36, "1 eV": 29, "1.25 eV": 25, "1.5 eV": 21, "2 eV": 13, "3 eV": 9.2, "5 eV": 13}, "plasmonic_quality_−ε1/ε2_at_633_nm": 0.0, "colour_CIELAB": {"L*": 72, "a*": 4, "b*": 9, "C*": 10}, "sunlight_absorbed_by_an_opaque_piece_percent": 50, "daylight_through_a_10_nm_film_percent": 38, "width_of_hyperbolic_range_eV": 0.0, "absorption_of_a_small_sphere_in_water_um2_per_um3": {"400 to 700 nm": 18, "700 to 1350 nm": 5.9}, "mean_interband_ε2_from_800_to_2500_nm": 30}, "ground_state": {"method": "r²SCAN", "program": "dft", "energy_above_hull_meV_per_atom": 67, "magnetic_order": "none"}, "notes_on_the_results": {"notes": ["The free electrons' plasma energy is 3.36 eV (3.6 across c and 2.9 along c). The plasmon is given for light polarised across c, where the crystal conducts best. That polarisation's ε₁ first rises through zero at 2.34 eV, but with an ε₂ of 8.9 that is too damped to count as a plasmon. The lowest zero that is sharp, or has little loss, is the plasmon at 19.03 eV.", "Up to 8 eV, the mean ε₂ of the transitions between bands has a local peak of 13 at 4.7 eV. For light polarised across c, the ε₂ of the transitions between bands is already over 1 at 0.3 eV, the lowest energy that is looked at, so no onset is given. A clear window, in which it stays under 1 just above the plasmon, is looked for only where the plasmon lies under 5 eV.", "At 633 nm, by axis, ε is −3.2 + 13i across c and 6.2 + 16i along c. Depending on the polarisation, it reflects 52% across c and 45% along c, a contrast of 7 points.", "Between 0.5 and 5 eV, a small sphere of it in water absorbs with its most prominent peak at 2.32 eV, where its cross-section for each volume is 20 μm² per μm³ and ε is −0.20 + 9.0i for the polarisation that absorbs most. By 5 eV that cross-section has risen further, to 37. The sphere's plasmon needs ε₁ near −3.5 and a small ε₂.", "From 0.60 eV to 2.33 eV, ε₁ is negative for one polarisation and positive for another, and that is the widest of several such stretches. But to count as hyperbolic it has to be larger in size than ε₂ in both, and no such range is 0.05 eV wide. Within that stretch it comes nearest at 1.84 eV, where ε is −4.5 + 15i across c and 7.7 + 16i along c."]}, "run_times": {"this_property": ["r²SCAN single point with independent-particle optics (8 atoms, 576 k-points, 122 bands, k·p interpolation between the k-points): 2.0 min on 4 vCPUs (Intel Xeon)."]}}